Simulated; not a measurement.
{"formula": "Sr3Ce2UP6", "space_group": "C2/m", "property": "plasma frequency and Fermi velocity", "method": {"name": "r²SCAN+rVV10", "program": "The DFT code and BoltzTraP2 26.3.1", "known_error": "In our tests on 28 metals, its plasma frequencies missed the measured ones by 13% in the median and were mostly too high, most of all in the magnets Fe and FeSn, at 1.7 and 2.6 times the measured."}, "notes": ["BoltzTraP2 interpolated the bands from 280 irreducible k-points. The sums over the Fermi surface are at 300 K, without spin–orbit coupling. The plasma frequency is Drude's, unscreened. All electrons are taken to have one mean free path λ, which isn't calculated. Correlations that make electrons heavier are left out.", "In reality an actinide's 5f bands are much changed by spin–orbit coupling and by correlation, which are left out, so these figures are only a rough guide wherever those bands reach the Fermi level.", "These are the figures of the magnetic order that is given, and can change much with that order.", "Where Ce's 4f states lie at the Fermi level, their correlation can make the real velocity and plasma frequency far lower.", "The remaining notes are on the crystal's structure and ground state.", "r²SCAN leaves the 4f electron of trivalent Ce at the Fermi level, which can make an insulator a metal. A partly filled 4f shell has several states in r²SCAN, and a calculation can end in one that is up to 0.1 eV per atom above the lowest.", "A partly filled 5f shell has several states in r²SCAN, and a calculation can end in one that is up to 0.1 eV per atom above the lowest, with another gap and another ranking of the magnetic orders. In our tests, r²SCAN's volumes for metals with moments on uranium ran from 4% too small to 7% too large.", "r²SCAN+rVV10 can give a metal moments that are too large, or that the real one lacks, and can choose the wrong order."], "caution": "Some of these results are doubtful; see the notes after them.", "structure": {"cell": {"a": 7.269, "b": 12.589, "c": 7.336, "beta": 109.32}, "sites": [["Sr", "2a", 0, 0, 0], ["Sr", "4g", 0, 0.3313, 0], ["Ce", "4h", 0, 0.1663, 0.5], ["U", "2d", 0, 0.5, 0.5], ["P", "4i", 0.2532, 0, 0.7174], ["P", "8j", 0.2327, 0.3399, 0.7184]], "relaxed_in": "r²SCAN+rVV10", "starting_structure": "a calculated one from the Alexandria database"}, "values": {"plasma_frequency_eV": 0.17, "rms_fermi_velocity_1e5_m_per_s": 0.15, "resistivity_times_mean_free_path_1e-16_ohm_m2": 262, "lowest_plasma_frequency_eV": 0.04, "highest_plasma_frequency_eV": 0.22, "resistivity_times_mean_free_path_along_best_axis_1e-16_ohm_m2": 169, "resistivity_times_mean_free_path_along_worst_axis_1e-16_ohm_m2": null}, "ground_state": {"method": "r²SCAN+rVV10", "program": "dft", "energy_above_hull_meV_per_atom": 0, "magnetic_order": "antiferromagnetic"}, "notes_on_the_results": {"notes": ["The plasma frequency is 0.22 eV along b, 0.20 along a and 0.04 normal to the ab plane, with a root mean square of 0.17. On their own k-mesh, these sums have 1.33 states per eV and atom at the Fermi level.", "The resistivity times λ is 169 × 10⁻¹⁶ Ω m² along b, 188 along a and 4400 normal to the ab plane, with a harmonic mean of 262. A product of over 999 isn't given as a value, since it is only rough, and the k-mesh's noise can make it far too low.", "A plasma frequency under 0.2 eV may be mostly the k-mesh's noise.", "The remaining notes are on the crystal's structure and ground state.", "The ground state's moments on uranium are the spins alone, without the orbital moments that spin–orbit coupling brings. The real moments on uranium, and their order, may be quite different, and in many such metals they vanish.", "The ground state's Fermi level lies less than 0.1 eV above a gap of about 0.6 eV, with 2 electrons between them for every 24 atoms, and less than 0.1 eV below a gap of about 0.3 eV, with 2 holes between them for every 24 atoms. DFT can miss strong correlation in the 5f bands of uranium, so the real states at the Fermi level may be quite different."]}, "run_times": {"this_property": ["r²SCAN+rVV10 single point with band energies, 5 runs (24 atoms, 144 k-points, spin-polarised): from 44 s (bands at 42 k-points) to 3.8 min (bands at 320 k-points) on 16 vCPUs, summing to 8.9 min.", "BoltzTraP2, band interpolation and Boltzmann transport, 3 runs (24 atoms, 8 bands): from 3 s (42 irreducible k-points) to 5 s (280 irreducible k-points) on 4 vCPUs (Intel Xeon), summing to 11 s.", "Together these used 2.4 vCPU-hours."]}}